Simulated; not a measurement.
{"series": "Core levels after a step on several surfaces: first CoCp(CO)₂ dissociates at its bond to CO; and in this step the fragment gives CO to the face", "what_changes": "the surface", "about": "These values are gathered from the members' own records, and the series may have further members that aren't given here. A pair of members is compared in the methods that have both. The methods disagree on it if two put it in opposite orders, each by more than any stated margin, and it's otherwise too close to tell if one is within that margin. Signs are counted likewise. A percentage is null where the mean size is within the margin. Agreement between methods doesn't show that they're right.", "quantities": [{"quantity": "Co 2p3/2 binding energy from the Fermi level, in eV", "methods_and_checks": ["Plane-wave PAW DFT in VASP 6.6.1, as the difference of total energies with and without a core hole, corrected on a surface for the hole's periodic images. Each functional takes the same structure, which r²SCAN+rVV10 in our DFT code relaxed, mostly from a learned potential's proposal. Each element's binding energies are tied to one measured line, so the functionals' agreement on their size shows little, and it's their changes between members that test them. The runs have a frozen core, and on our test molecules r²SCAN's 2p shifts of Al, Si, P and S were on average 6 to 7% larger than all-electron PySCF's, by up to 0.6 eV, and some metals' were off by as large a share or more. A small shift whose initial- and final-state parts nearly cancel can be off by a larger one. A member with unlike atoms of an element gives the sort that its note names. Unless the quantity names an element, that atom can be of another element from one member to the next, as the one that binds comes first. Outside metals each face has its own zero, its vacuum level, so a change of binding energy between faces includes that of their potentials, and spectra wouldn't show it as it stands. Members can differ in their site and coverage, and their own records have the known errors."], "members": [{"member": "bare Al(111)", "note": "2p3/2 of Co in C5H5Co, bonded to 5 C, and to 4 Al of the surface; its sort is unchecked against measurements", "r²SCAN": 778.51, "RPBE": 778.55, "PBEsol": 778.56}, {"member": "bare Co(0001)", "note": "2p3/2 of Co in C5H5Co, bonded to 5 C, and to 3 Co of the surface; its own record has a doubt; its sort is unchecked against measurements", "r²SCAN": 778.48, "RPBE": 778.25, "PBEsol": 778.28}, {"member": "bare Cu(111)", "note": "2p3/2 of Co in C5H5Co, bonded to 5 C, and to 3 Cu of the surface; its own record has a doubt; its sort is unchecked against measurements", "r²SCAN": 777.97, "RPBE": 777.75, "PBEsol": 777.78}, {"member": "bare Mo(110)", "note": "2p3/2 of Co in C5H5Co, bonded to 5 C, and to 4 Mo of the surface; its sort is unchecked against measurements", "r²SCAN": 778.59, "RPBE": 778.63, "PBEsol": 778.67}, {"member": "bare Pt(111)", "note": "2p3/2 of Co in C5H5Co, bonded to 5 C, and to 3 Pt of the surface; its own record has a doubt; its sort is unchecked against measurements", "r²SCAN": 778.43, "RPBE": 778.39, "PBEsol": 778.4}, {"member": "bare Ru(0001)", "note": "2p3/2 of Co in C5H5Co, bonded to 5 C, and to 3 Ru of the surface; its own record has a doubt; its sort is unchecked against measurements", "r²SCAN": 778.43, "RPBE": 778.47, "PBEsol": 778.51}, {"member": "bare W(110)", "note": "2p3/2 of Co in C5H5Co, bonded to 5 C, and to 4 W of the surface; its sort is unchecked against measurements", "r²SCAN": 778.72, "RPBE": 778.76, "PBEsol": 778.78}], "agreement": {"margin": 0.1, "all methods": {"on_each_member's_sign": {"agree": 7, "disagree": 0}, "on_each_pair's_order": {"agree": 14, "disagree": 0, "too_close_to_tell": 7}}, "RPBE against r²SCAN": {"on_each_member's_sign": {"agree": 7, "disagree": 0}, "on_each_pair's_order": {"agree": 14, "disagree": 0, "too_close_to_tell": 7}, "mean_difference": -0.0471, "mean_absolute_difference_as_percent_of_the_mean_size": 0.0, "mean_absolute_difference_in_changes_between_members_as_percent_of_their_mean_size": 53.2}, "PBEsol against r²SCAN": {"on_each_member's_sign": {"agree": 7, "disagree": 0}, "on_each_pair's_order": {"agree": 14, "disagree": 0, "too_close_to_tell": 7}, "mean_difference": -0.0214, "mean_absolute_difference_as_percent_of_the_mean_size": 0.0, "mean_absolute_difference_in_changes_between_members_as_percent_of_their_mean_size": 55.5}}}, {"quantity": "C 1s binding energy from the Fermi level, in eV", "methods_and_checks": ["Plane-wave PAW DFT in VASP 6.6.1, as the difference of total energies with and without a core hole, corrected on a surface for the hole's periodic images. Each functional takes the same structure, which r²SCAN+rVV10 in our DFT code relaxed, mostly from a learned potential's proposal. Each element's binding energies are tied to one measured line, so the functionals' agreement on their size shows little, and it's their changes between members that test them. The runs have a frozen core, and on our test molecules r²SCAN's 2p shifts of Al, Si, P and S were on average 6 to 7% larger than all-electron PySCF's, by up to 0.6 eV, and some metals' were off by as large a share or more. A small shift whose initial- and final-state parts nearly cancel can be off by a larger one. A member with unlike atoms of an element gives the sort that its note names. Unless the quantity names an element, that atom can be of another element from one member to the next, as the one that binds comes first. Outside metals each face has its own zero, its vacuum level, so a change of binding energy between faces includes that of their potentials, and spectra wouldn't show it as it stands. Members can differ in their site and coverage, and their own records have the known errors."], "members": [{"member": "bare Al(111)", "note": "1s of C in CO, bonded to O, and to 3 Al of the surface; its sort is unchecked against measurements", "r²SCAN": 284.49, "RPBE": 284.47, "PBEsol": 284.71}, {"member": "bare Co(0001)", "note": "1s of C in CO, bonded to O, and to Co of the surface; its own record has a doubt; its sort is unchecked against measurements", "r²SCAN": 285.77, "RPBE": 285.61, "PBEsol": 285.82}, {"member": "bare Cu(111)", "note": "1s of C in CO, bonded to O, and to 3 Cu of the surface; its sort is unchecked against measurements", "r²SCAN": 285.62, "RPBE": 285.53, "PBEsol": 285.77}, {"member": "bare Mo(110)", "note": "1s of C in CO, bonded to O, and to 3 Mo of the surface; its sort is unchecked against measurements", "r²SCAN": 284.51, "RPBE": 284.54, "PBEsol": 284.77}, {"member": "bare Pt(111)", "note": "1s of C in CO, bonded to O, and to 3 Pt of the surface; its own record has a doubt; its sort is unchecked against measurements", "r²SCAN": 285.76, "RPBE": 285.71, "PBEsol": 285.9}, {"member": "bare Rh(111)", "note": "1s of C in CO, bonded to O, and to 3 Rh of the surface; its own record has a doubt; its sort is unchecked against measurements", "r²SCAN": 285.26, "RPBE": 285.23, "PBEsol": 285.42}, {"member": "bare Ru(0001)", "note": "1s of C in CO, bonded to O, and to Ru of the surface; its own record has a doubt; its sort is unchecked against measurements", "r²SCAN": 285.61, "RPBE": 285.46, "PBEsol": 285.68}, {"member": "bare W(110)", "note": "1s of C in CO, bonded to O, and to 4 W of the surface; its sort is unchecked against measurements", "r²SCAN": 284.72, "RPBE": 284.72, "PBEsol": 284.94}], "agreement": {"margin": 0.1, "all methods": {"on_each_member's_sign": {"agree": 8, "disagree": 0}, "on_each_pair's_order": {"agree": 24, "disagree": 0, "too_close_to_tell": 4}}, "RPBE against r²SCAN": {"on_each_member's_sign": {"agree": 8, "disagree": 0}, "on_each_pair's_order": {"agree": 24, "disagree": 0, "too_close_to_tell": 4}, "mean_difference": -0.0587, "mean_absolute_difference_as_percent_of_the_mean_size": 0.0, "mean_absolute_difference_in_changes_between_members_as_percent_of_their_mean_size": 12.7}, "PBEsol against r²SCAN": {"on_each_member's_sign": {"agree": 8, "disagree": 0}, "on_each_pair's_order": {"agree": 24, "disagree": 0, "too_close_to_tell": 4}, "mean_difference": 0.159, "mean_absolute_difference_as_percent_of_the_mean_size": 0.1, "mean_absolute_difference_in_changes_between_members_as_percent_of_their_mean_size": 13.5}}}, {"quantity": "O 1s binding energy from the Fermi level, in eV", "methods_and_checks": ["Plane-wave PAW DFT in VASP 6.6.1, as the difference of total energies with and without a core hole, corrected on a surface for the hole's periodic images. Each functional takes the same structure, which r²SCAN+rVV10 in our DFT code relaxed, mostly from a learned potential's proposal. Each element's binding energies are tied to one measured line, so the functionals' agreement on their size shows little, and it's their changes between members that test them. The runs have a frozen core, and on our test molecules r²SCAN's 2p shifts of Al, Si, P and S were on average 6 to 7% larger than all-electron PySCF's, by up to 0.6 eV, and some metals' were off by as large a share or more. A small shift whose initial- and final-state parts nearly cancel can be off by a larger one. A member with unlike atoms of an element gives the sort that its note names. Unless the quantity names an element, that atom can be of another element from one member to the next, as the one that binds comes first. Outside metals each face has its own zero, its vacuum level, so a change of binding energy between faces includes that of their potentials, and spectra wouldn't show it as it stands. Members can differ in their site and coverage, and their own records have the known errors."], "members": [{"member": "bare Al(111)", "note": "1s of O in CO, bonded to C; the mean of 1 at 530.17 and 1 at 532.70 in r²SCAN; its sort is unchecked against measurements", "r²SCAN": 531.43, "RPBE": 531.39, "PBEsol": 531.52}, {"member": "bare Co(0001)", "note": "1s of O in CO, bonded to C; its own record has a doubt; its sort is unchecked against measurements", "r²SCAN": 532.02, "RPBE": 531.97, "PBEsol": 532.04}, {"member": "bare Cu(111)", "note": "1s of O in CO, bonded to C; its sort is unchecked against measurements", "r²SCAN": 531.35, "RPBE": 531.34, "PBEsol": 531.45}, {"member": "bare Mo(110)", "note": "1s of O in CO, bonded to C, and to 2 Mo of the surface; its sort is unchecked against measurements", "r²SCAN": 531.61, "RPBE": 531.62, "PBEsol": 531.79}, {"member": "bare Pt(111)", "note": "1s of O in CO, bonded to C; its own record has a doubt; its sort is unchecked against measurements", "r²SCAN": 530.38, "RPBE": 530.42, "PBEsol": 530.51}, {"member": "bare Rh(111)", "note": "1s of O in CO, bonded to C; its own record has a doubt; its sort is unchecked against measurements", "r²SCAN": 530.4, "RPBE": 530.42, "PBEsol": 530.5}, {"member": "bare Ru(0001)", "note": "1s of O in CO, bonded to C; its own record has a doubt; its sort is unchecked against measurements", "r²SCAN": 531.76, "RPBE": 531.73, "PBEsol": 531.81}, {"member": "bare W(110)", "note": "1s of O in CO, bonded to C, and to W of the surface; its sort is unchecked against measurements", "r²SCAN": 531.02, "RPBE": 531.04, "PBEsol": 531.19}], "agreement": {"margin": 0.1, "all methods": {"on_each_member's_sign": {"agree": 8, "disagree": 0}, "on_each_pair's_order": {"agree": 25, "disagree": 0, "too_close_to_tell": 3}}, "RPBE against r²SCAN": {"on_each_member's_sign": {"agree": 8, "disagree": 0}, "on_each_pair's_order": {"agree": 26, "disagree": 0, "too_close_to_tell": 2}, "mean_difference": -0.005, "mean_absolute_difference_as_percent_of_the_mean_size": 0.0, "mean_absolute_difference_in_changes_between_members_as_percent_of_their_mean_size": 5.5}, "PBEsol against r²SCAN": {"on_each_member's_sign": {"agree": 8, "disagree": 0}, "on_each_pair's_order": {"agree": 25, "disagree": 0, "too_close_to_tell": 3}, "mean_difference": 0.105, "mean_absolute_difference_as_percent_of_the_mean_size": 0.0, "mean_absolute_difference_in_changes_between_members_as_percent_of_their_mean_size": 9.1}}}, {"quantity": "shift from the substrate's own line, of a surface atom that the species has changed, in eV", "methods_and_checks": ["Plane-wave PAW DFT in VASP 6.6.1, as the difference of total energies with and without a core hole, corrected on a surface for the hole's periodic images. Each functional takes the same structure, which r²SCAN+rVV10 in our DFT code relaxed, mostly from a learned potential's proposal. Each element's binding energies are tied to one measured line, so the functionals' agreement on their size shows little, and it's their changes between members that test them. The runs have a frozen core, and on our test molecules r²SCAN's 2p shifts of Al, Si, P and S were on average 6 to 7% larger than all-electron PySCF's, by up to 0.6 eV, and some metals' were off by as large a share or more. A small shift whose initial- and final-state parts nearly cancel can be off by a larger one. A member with unlike atoms of an element gives the sort that its note names. Unless the quantity names an element, that atom can be of another element from one member to the next, as the one that binds comes first. Outside metals each face has its own zero, its vacuum level, so a change of binding energy between faces includes that of their potentials, and spectra wouldn't show it as it stands. Members can differ in their site and coverage, and their own records have the known errors."], "members": [{"member": "bare Al(111)", "note": "2p3/2 of surface Al bonded to 8 Al, and to C of the species; its sort is unchecked against measurements", "r²SCAN": -0.12, "RPBE": -0.08, "PBEsol": -0.06}, {"member": "bare Co(0001)", "note": "2p3/2 of surface Co bonded to 9 Co, and to C of the species; its own record has a doubt; its sort is unchecked against measurements", "r²SCAN": 0.36, "RPBE": 0.37, "PBEsol": 0.35}, {"member": "bare Cu(111)", "note": "2p3/2 of surface Cu bonded to 9 Cu, and to C of the species; its sort is unchecked against measurements", "r²SCAN": 0.23, "RPBE": 0.21, "PBEsol": 0.21}, {"member": "bare Mo(110)", "note": "3d5/2 of surface Mo bonded to 10 Mo, and to C of the species; its sort is unchecked against measurements", "r²SCAN": -0.17, "RPBE": -0.18, "PBEsol": -0.19}, {"member": "bare Pt(111)", "note": "4f7/2 of surface Pt bonded to 9 Pt, and to C of the species; its own record has a doubt; its sort is unchecked against measurements", "r²SCAN": 0.16, "RPBE": 0.11, "PBEsol": 0.09}, {"member": "bare Rh(111)", "note": "3d5/2 of surface Rh bonded to 9 Rh, and to C of the species; its own record has a doubt; its sort is unchecked against measurements", "r²SCAN": -0.31, "RPBE": -0.32, "PBEsol": -0.32}, {"member": "bare Ru(0001)", "note": "3d5/2 of surface Ru bonded to 9 Ru, and to C of the species; its own record has a doubt; its sort is unchecked against measurements", "r²SCAN": -0.06, "RPBE": -0.07, "PBEsol": -0.09}, {"member": "bare W(110)", "note": "4f7/2 of surface W bonded to 10 W, and to C of the species; its sort is unchecked against measurements", "r²SCAN": -0.19, "RPBE": -0.19, "PBEsol": -0.19}], "agreement": {"margin": 0.1, "all methods": {"on_each_member's_sign": {"agree": 5, "disagree": 0, "too_close_to_tell": 3}, "on_each_pair's_order": {"agree": 21, "disagree": 0, "too_close_to_tell": 7}}, "RPBE against r²SCAN": {"on_each_member's_sign": {"agree": 6, "disagree": 0, "too_close_to_tell": 2}, "on_each_pair's_order": {"agree": 23, "disagree": 0, "too_close_to_tell": 5}, "mean_difference": -0.00625, "mean_absolute_difference_as_percent_of_the_mean_size": 9.4, "mean_absolute_difference_in_changes_between_members_as_percent_of_their_mean_size": 10.3}, "PBEsol against r²SCAN": {"on_each_member's_sign": {"agree": 5, "disagree": 0, "too_close_to_tell": 3}, "on_each_pair's_order": {"agree": 21, "disagree": 0, "too_close_to_tell": 7}, "mean_difference": -0.0125, "mean_absolute_difference_as_percent_of_the_mean_size": 13.8, "mean_absolute_difference_in_changes_between_members_as_percent_of_their_mean_size": 14.0}}}]}